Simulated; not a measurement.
{"material": "amorphous Dy₂Mg₂O₅ on GaN", "family": "amorphous insulators on GaN and silicon carbide", "design": {"channel": "GaN", "host": "Dy", "guest": "Mg", "share": 0.5, "nitrogen": 0}, "what": "one cell of amorphous Dy₂Mg₂O₅", "formula": "Dy24Mg24O60", "method": "Quenched from the melt with the learned potential PET-MAD, which also gave the vibrations, and relaxed with its cell in r²SCAN (our DFT code). The gap with vibrations is from one snapshot, so its difference from the gap at rest is noisy. A gap is at Γ. It passes over one filled level for every 20 anions, and up to as many empty ones that are spread over fewer than ten atoms. The optical permittivity is from r²SCAN in VASP.", "check_against_measurements": {"summary": "Barriers for holes were compared with 18 photoemission values from three groups, mostly of simple oxides on GaN. A change of insulator within one group's values was 0.63 eV off, against 1.03 eV for predicting no change, but among the metal oxides alone it was hardly better than predicting no change. Barriers for electrons failed the same check (1.6 eV off, no better than no change), and oxynitrides, the interface's own dipole and the other properties are unchecked.", "properties": {"barrier for holes": {"bar": "missed, with an error in a change of 0.63 eV, where 0.5 was allowed and predicting no change gives 1.03", "least_change_taken_as_resolved": "0.65 eV"}}, "failed": {"barrier for electrons": "an error in a change of 1.63 eV, against a bar of 0.50 and 1.60 for predicting no change"}}, "known_limit": "Against 12 measured cases on GaN and SiC, ten of this method's conduction edges were within about 0.8 eV, as often high as low. MgO's was about 3 eV too low, and that of an oxide of Al and Ti 1.5 eV too high. So a change in the barrier for electrons between insulators was no better than predicting none. Where our DFT code holds a lanthanide's 4f shell in the core, it uses pslibrary's PAW files with an added f projector. That projector was set by agreement with VASP, so a repeat in VASP isn't wholly independent.", "caveats": ["The learned potential treated Dy as Y. DFT has Dy with its 4f shell in the core, so the edges leave out any 4f levels.", "By our own rule, a cell is partly crystallised if its cations' strongest Bragg peak is over half a perfect crystal's. Glassy ones have 0.15 to 0.4 of it, and some lie between.", "The hybrid's gaps of these glasses can miss those of real films by about 2 eV either way. Silica's is 9.9 eV against a measured 8.9 (Afanas'ev and Stesmans, 2000), and MgO's barriers on GaN are 2.3 eV for holes and 0.1 for electrons, against a measured 1.2 and 2.8 (Supardan and colleagues, 2019)."], "quench_ps": 13.8, "partly_crystallised": false, "density_g_cm3": 6.121, "optical_permittivity_zz": 3.422, "gap_ev": {"r2scan": 3.744, "hse06": 4.717, "dielectric_dependent_pbe0": 5.829, "dielectric_dependent_pbe0_with_vibrations": 5.774}, "cations": {"Dy": {"anions_around": 6.125, "median_bond_angstrom": 2.267}, "Mg": {"anions_around": 4.542, "median_bond_angstrom": 2.009}}, "largest_force_left_ev_angstrom": 0.02, "structure_from_learned_potential": {"lattice_angstrom": [[11.413, 0.0, 0.0], [0.0, 11.413, 0.0], [0.0, 0.0, 11.413]], "sites_fractional": [["Dy", 0.3755, 0.8434, 0.2851], ["O", 0.7995, 0.575, 0.8769], ["O", 0.792, 0.5378, 0.6033], ["Dy", 0.8198, 0.9527, 0.3938], ["Mg", 0.3384, 0.7817, 0.5536], ["O", 0.924, 0.4557, 0.4048], ["O", 0.4543, 0.0822, 0.9335], ["Mg", 0.9965, 0.6156, 0.9805], ["O", 0.6164, 0.7615, 0.7522], ["O", 0.2268, 0.0619, 0.0395], ["O", 0.1227, 0.2178, 0.8586], ["O", 0.2504, 0.6415, 0.4794], ["O", 0.5843, 0.2112, 0.6442], ["O", 0.4655, 0.3242, 0.0124], ["Mg", 0.1162, 0.2962, 0.2203], ["Dy", 0.2645, 0.6706, 0.8588], ["Mg", 0.2582, 0.2396, 0.4549], ["O", 0.1646, 0.1394, 0.5764], ["Dy", 0.8799, 0.1083, 0.1643], ["Dy", 0.102, 0.4953, 0.4767], ["O", 0.1419, 0.451, 0.2898], ["Dy", 0.3107, 0.2224, 0.9626], ["Dy", 0.1943, 0.3497, 0.7167], ["Mg", 0.4329, 0.4466, 0.8799], ["Mg", 0.6438, 0.9019, 0.1587], ["Mg", 0.1205, 0.746, 0.4431], ["O", 0.417, 0.9098, 0.4594], ["Mg", 0.3439, 0.5293, 0.5736], ["O", 0.3842, 0.2939, 0.7854], ["O", 0.4649, 0.4395, 0.268], ["O", 0.8034, 0.8467, 0.2329], ["O", 0.6228, 0.0149, 0.7692], ["Dy", 0.4826, 0.0752, 0.5307], ["Dy", 0.7573, 0.6726, 0.1417], ["O", 0.4147, 0.9917, 0.183], ["Mg", 0.7288, 0.1653, 0.7491], ["O", 0.8755, 0.5154, 0.1356], ["O", 0.7115, 0.2636, 0.8868], ["O", 0.909, 0.7507, 0.0414], ["Mg", 0.5179, 0.3489, 0.409], ["Dy", 0.7989, 0.4158, 0.9764], ["O", 0.1232, 0.6224, 0.0996], ["Dy", 0.0141, 0.8384, 0.1781], ["Dy", 0.9348, 0.5586, 0.7407], ["Mg", 0.5216, 0.3651, 0.6755], ["Mg", 0.4866, 0.1437, 0.7744], ["O", 0.741, 0.7877, 0.5079], ["Dy", 0.5244, 0.6047, 0.3406], ["O", 0.2069, 0.3385, 0.0766], ["O", 0.5718, 0.7997, 0.2823], ["Mg", 0.2335, 0.9945, 0.6655], ["Dy", 0.8494, 0.6418, 0.4444], ["Dy", 0.479, 0.8851, 0.8045], ["O", 0.9747, 0.986, 0.0382], ["Dy", 0.0392, 0.8174, 0.6955], ["O", 0.4949, 0.6993, 0.5091], ["O", 0.3653, 0.5625, 0.9853], ["O", 0.2893, 0.515, 0.7441], ["O", 0.691, 0.3231, 0.1276], ["O", 0.7136, 0.5743, 0.3134], ["O", 0.1898, 0.9014, 0.2834], ["O", 0.3896, 0.6667, 0.2092], ["O", 0.7984, 0.1417, 0.3343], ["O", 0.6605, 0.0082, 0.4973], ["O", 0.9837, 0.4477, 0.9055], ["O", 0.6918, 0.3404, 0.4337], ["O", 0.4207, 0.2133, 0.4294], ["O", 0.1789, 0.1686, 0.3172], ["O", 0.4996, 0.4674, 0.5368], ["Mg", 0.0602, 0.3236, 0.9857], ["Mg", 0.5486, 0.4232, 0.1211], ["O", 0.968, 0.2729, 0.1279], ["Mg", 0.0945, 0.0489, 0.9317], ["Mg", 0.8484, 0.3813, 0.5509], ["Mg", 0.2523, 0.058, 0.2089], ["O", 0.8544, 0.044, 0.7935], ["O", 0.3281, 0.7896, 0.7232], ["Mg", 0.7225, 0.1826, 0.488], ["Mg", 0.3686, 0.9665, 0.0246], ["O", 0.1745, 0.876, 0.5443], ["O", 0.2466, 0.387, 0.5368], ["O", 0.0748, 0.6755, 0.8283], ["O", 0.1061, 0.9781, 0.7765], ["O", 0.0115, 0.6642, 0.5659], ["O", 0.8689, 0.8028, 0.7724], ["O", 0.6536, 0.7951, 0.0146], ["Dy", 0.6154, 0.6097, 0.6322], ["Dy", 0.986, 0.1227, 0.6847], ["O", 0.3887, 0.8107, 0.9624], ["O", 0.7208, 0.0348, 0.0752], ["Mg", 0.6502, 0.649, 0.8906], ["O", 0.9772, 0.9936, 0.2902], ["Dy", 0.1046, 0.0183, 0.4269], ["O", 0.9419, 0.9732, 0.5529], ["Dy", 0.7931, 0.3825, 0.2805], ["Dy", 0.2764, 0.5143, 0.1538], ["Mg", 0.5826, 0.8403, 0.4519], ["Dy", 0.8255, 0.9008, 0.9443], ["O", 0.0198, 0.4085, 0.6396], ["O", 0.835, 0.2206, 0.6151], ["O", 0.5592, 0.5052, 0.7805], ["O", 0.3917, 0.0302, 0.6928], ["Dy", 0.6092, 0.1816, 0.0177], ["Mg", 0.472, 0.6861, 0.0555], ["O", 0.0028, 0.6978, 0.3249], ["Mg", 0.0198, 0.5546, 0.2231], ["Dy", 0.7492, 0.9063, 0.672], ["O", 0.6105, 0.568, 0.0503]]}, "structure_after_r2scan": {"lattice_angstrom": [[11.454, -0.398, 0.024], [-0.398, 11.388, 0.213], [0.024, 0.213, 11.34]], "sites_fractional": [["Dy", 0.3719, 0.8372, 0.2924], ["O", 0.8111, 0.583, 0.8728], ["O", 0.7923, 0.5324, 0.5996], ["Dy", 0.8154, 0.9503, 0.3977], ["Mg", 0.3261, 0.7914, 0.5635], ["O", 0.9236, 0.4602, 0.4017], ["O", 0.446, 0.0813, 0.9345], ["Mg", 0.9842, 0.6136, 0.9717], ["O", 0.6137, 0.7629, 0.7562], ["O", 0.2194, 0.0532, 0.0445], ["O", 0.1189, 0.2198, 0.8582], ["O", 0.2483, 0.6588, 0.4706], ["O", 0.5856, 0.2164, 0.6434], ["O", 0.4623, 0.3188, 0.0177], ["Mg", 0.1175, 0.2943, 0.2197], ["Dy", 0.2568, 0.6578, 0.8707], ["Mg", 0.2666, 0.2548, 0.4482], ["O", 0.1656, 0.1551, 0.5786], ["Dy", 0.8761, 0.1045, 0.1615], ["Dy", 0.1064, 0.5041, 0.4701], ["O", 0.1429, 0.4509, 0.2849], ["Dy", 0.307, 0.2198, 0.9611], ["Dy", 0.2038, 0.3472, 0.7053], ["Mg", 0.4384, 0.4468, 0.8781], ["Mg", 0.6524, 0.8873, 0.1647], ["Mg", 0.122, 0.7619, 0.4337], ["O", 0.4172, 0.9096, 0.4635], ["Mg", 0.3574, 0.5484, 0.5696], ["O", 0.3864, 0.293, 0.7824], ["O", 0.4634, 0.441, 0.2689], ["O", 0.8097, 0.8412, 0.2353], ["O", 0.6181, 0.0143, 0.7642], ["Dy", 0.4847, 0.0766, 0.5339], ["Dy", 0.7655, 0.6596, 0.1384], ["O", 0.406, 0.9914, 0.1862], ["Mg", 0.7255, 0.1665, 0.752], ["O", 0.8801, 0.5104, 0.13], ["O", 0.6936, 0.2568, 0.8894], ["O", 0.9182, 0.7529, 0.0421], ["Mg", 0.529, 0.3511, 0.409], ["Dy", 0.7824, 0.4163, 0.9709], ["O", 0.1365, 0.6014, 0.0678], ["Dy", 0.0088, 0.8507, 0.1828], ["Dy", 0.9409, 0.5433, 0.7328], ["Mg", 0.5268, 0.3675, 0.6737], ["Mg", 0.4865, 0.145, 0.7769], ["O", 0.7359, 0.7809, 0.5137], ["Dy", 0.5252, 0.6076, 0.3457], ["O", 0.2067, 0.3339, 0.0723], ["O", 0.5678, 0.8099, 0.2976], ["Mg", 0.2266, 0.0131, 0.6686], ["Dy", 0.8524, 0.6399, 0.4367], ["Dy", 0.4725, 0.8802, 0.8052], ["O", 0.9676, 0.9931, 0.0405], ["Dy", 0.0349, 0.8178, 0.6977], ["O", 0.4822, 0.6939, 0.5224], ["O", 0.3826, 0.5616, 0.9831], ["O", 0.2951, 0.5142, 0.7475], ["O", 0.6859, 0.3144, 0.1337], ["O", 0.709, 0.5815, 0.3126], ["O", 0.1827, 0.899, 0.3002], ["O", 0.3978, 0.6675, 0.2079], ["O", 0.8029, 0.1428, 0.3333], ["O", 0.6603, 0.0054, 0.5013], ["O", 0.9653, 0.4318, 0.8993], ["O", 0.6988, 0.3326, 0.4258], ["O", 0.4231, 0.2139, 0.4317], ["O", 0.1858, 0.1721, 0.3163], ["O", 0.5108, 0.4719, 0.5311], ["Mg", 0.0563, 0.3253, 0.9839], ["Mg", 0.5505, 0.4149, 0.1273], ["O", 0.9645, 0.2761, 0.1381], ["Mg", 0.0902, 0.0504, 0.9314], ["Mg", 0.8359, 0.3814, 0.5407], ["Mg", 0.2528, 0.0558, 0.2157], ["O", 0.8496, 0.0521, 0.8012], ["O", 0.3221, 0.7805, 0.7318], ["Mg", 0.7268, 0.1765, 0.4862], ["Mg", 0.3579, 0.9612, 0.0279], ["O", 0.1711, 0.8883, 0.5516], ["O", 0.2557, 0.4029, 0.5256], ["O", 0.0695, 0.6693, 0.8194], ["O", 0.0987, 0.9835, 0.778], ["O", 0.0097, 0.6712, 0.5596], ["O", 0.8665, 0.8169, 0.779], ["O", 0.651, 0.7829, 0.024], ["Dy", 0.6258, 0.6183, 0.629], ["Dy", 0.9839, 0.1339, 0.6886], ["O", 0.385, 0.8097, 0.9685], ["O", 0.7147, 0.0297, 0.0777], ["Mg", 0.6571, 0.6404, 0.8849], ["O", 0.9757, 0.0004, 0.2937], ["Dy", 0.1004, 0.0278, 0.4345], ["O", 0.9356, 0.9831, 0.5542], ["Dy", 0.8124, 0.3603, 0.2714], ["Dy", 0.2867, 0.5076, 0.1492], ["Mg", 0.5747, 0.8413, 0.4649], ["Dy", 0.8237, 0.9008, 0.9459], ["O", 0.0313, 0.4061, 0.6357], ["O", 0.8342, 0.2212, 0.6142], ["O", 0.5718, 0.5031, 0.7799], ["O", 0.3881, 0.0283, 0.6943], ["Dy", 0.5968, 0.1712, 0.0305], ["Mg", 0.4814, 0.6927, 0.0521], ["O", 0.0102, 0.6927, 0.3121], ["Mg", 0.0316, 0.5561, 0.2079], ["Dy", 0.7465, 0.9112, 0.6763], ["O", 0.6299, 0.5488, 0.0417]]}, "run_times": ["r²SCAN and HSE06 on the channel's crystal in our DFT code (4 atoms): 11 s on 16 vCPUs (Intel Xeon).", "melt, quench and vibrations of the glass with PET-MAD, 6 runs (108 atoms): 1,722 to 2,283 s each on 4 vCPUs (AMD EPYC).", "r²SCAN relaxation of the glass in our DFT code, 6 runs (108 atoms): 106 to 347 s each on 16 vCPUs (AMD EPYC, Intel Xeon).", "levels of the glass in our DFT code, once with HSE06 and twice with dielectric-dependent PBE0, 6 runs (108 atoms): 247 to 714 s each on 16 vCPUs (AMD EPYC, Intel Xeon).", "melt and quench of the insulator on the channel with PET-MAD, 10 runs (294 atoms): 1,310 to 3,561 s each on 16 vCPUs (AMD EPYC).", "r²SCAN relaxation of the stack in our DFT code, 10 runs (384 atoms): 302 to 1,383 s each on 16 vCPUs (AMD EPYC, Intel Xeon)."]}